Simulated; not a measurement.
{"formula": "Mg2Rh3Al", "space_group": "Cmmm", "property": "orbital make-up of the electronic states", "method": {"name": "r²SCAN, with Löwdin's projections of the states", "program": "our DFT code", "known_error": "In our tests on 61 crystals, our DFT code and VASP agreed within 0.05 eV on a centre and 1 point on a share nine times in ten, but another choice of orbitals often changes a share by 10 to 60% of itself, and typically moves a centre by 0.1 eV, or by 0.3 for an early metal's d and 0.7 for a metal's p."}, "notes": ["Our DFT code projects the states on free atoms' orbitals, made orthogonal by Löwdin's method, and our own script averages over energy, so counts and shares are approximate.", "A shell's centre is the mean energy of the middle 80% of its filled states, over all its element's atoms, and its marks are the means around their 10% and 90% points. Its count includes its share of the bonds, so a formally empty shell has one too.", "Energies are from the Fermi level, and states are counted down to −12 eV, or −17 for Al 3p. A shell may have gaps between its marks, so its centre is a mean and needn't be a level. Weight in a distant band can pull a mark far out, and the centre too.", "Densities of states are of both spins, and are converged to about 5%, except beside narrow peaks and in dips. Those at the Fermi level are averaged over about 0.1 eV, so beside a steep edge they take in its tail.", "The rest of the states lies in shells that aren't named, such as most elements' outer s, or in no orbital, as between the atoms. Most metals' empty p shells aren't projected on, so their neighbours' counts and shares take in part of that weight."], "structure": {"cell": {"a": 4.321, "b": 12.931, "c": 3.037}, "sites": [["Mg", "4i", 0, 0.3314, 0], ["Rh", "2c", 0.5, 0, 0.5], ["Rh", "4j", 0, 0.1589, 0.5], ["Al", "2a", 0, 0, 0]], "relaxed_in": "r²SCAN", "starting_structure": "a calculated one from the Alexandria database"}, "values": {"filled_shells": {"Rh 4d": {"electrons_per_atom": 8.7, "centre_eV": -2.07, "lower_mark_eV": -3.9, "upper_mark_eV": -0.7}, "Al 3p": {"electrons_per_atom": 2.2, "centre_eV": -3.41, "lower_mark_eV": -5.9, "upper_mark_eV": -0.6}}, "states_at_the_fermi_level_per_eV_per_atom": 0.35, "mean_states_per_eV_per_atom_in_ranges_from_the_fermi_level": {"−1.5 to 0 eV": 1.24, "−0.3 to 0 eV": 0.41, "0 to 0.3 eV": 0.32, "0 to 1.5 eV": 0.21}, "shares_at_the_fermi_level_percent": {"Rh 4d": 61, "Al 3p": 14, "the rest": 25}, "states_at_the_fermi_level_per_eV_per_atom_of_its_element": {"Rh 4d": 0.43, "Al 3p": 0.29}}, "ground_state": {"method": "r²SCAN", "program": "our DFT code", "energy_above_hull_meV_per_atom": 2, "magnetic_order": "none"}, "notes_on_the_results": {"notes": ["Within 1.5 eV of the Fermi level the density of states, per eV and atom and averaged over about 0.1 eV, is highest (1.99) at −1.25 eV. It stays above half of that from −2.12 to −0.48 eV, which reaches beyond those 1.5 eV. Within 1.5 eV of the Fermi level it is lowest (0.13) at +0.85 eV."]}, "run_times": {"this_property": ["Our DFT code, r²SCAN single point with density of states (6 atoms, 972 k-points, 5,632-point k-mesh for the density of states): 17 s on 16 vCPUs (AMD EPYC)."]}}